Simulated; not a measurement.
{"formula": "BiAlGeO5", "space_group": "Pbam", "property": "electric field gradients and quadrupole couplings", "method": {"name": "r²SCAN", "program": "dft", "known_error": "In our tests on 74 crystals, 83 quadrupole couplings of various elements lay typically 10% from the measured ones, and within 25% four times in five, though small ones can be far off."}, "notes": ["The gradients are for atoms at rest. Vzz is the tensor's principal value of largest size. A coupling is the size of eQVzz/h, for the isotope's tabulated quadrupole moment Q (Stone, IAEA, INDC(NDS)-0833, 2021, and for Bi arXiv:2503.19488). A site's number counts its element's sites in the structure's order. The gradients are calculated with harder PAW data than usual, which can change the gradients at elements other than Bi by about a tenth.", "Spin–orbit coupling is left out, which can move the gradients at and beside Bi. In our tests it moved some heavy elements' by next to nothing, and Bi's in Bi₂Se₃ by over half.", "The remaining notes are on the crystal's structure and ground state.", "With spin–orbit coupling a gap in r²SCAN is usually too narrow, so it needn't be nearer the real one than the gap without."], "caution": "Some of these results are doubtful; see the notes after them.", "values": {"sites": {"Bi": {"Vzz_1e21_V_per_m2": 17.1, "asymmetry": 0.42, "Vzz_axis": "along c", "isotope": "209Bi", "quadrupole_coupling_size_MHz": 174, "highest_NQR_line_MHz": 28.6}, "Al": {"Vzz_1e21_V_per_m2": -0.74, "asymmetry": 0.7, "isotope": "27Al", "quadrupole_coupling_size_MHz": 2.61, "highest_NQR_line_MHz": 0.727}, "Ge": {"Vzz_1e21_V_per_m2": 3.12, "asymmetry": 0.46, "isotope": "73Ge", "quadrupole_coupling_size_MHz": 14.8, "highest_NQR_line_MHz": 2.42}, "O1": {"Vzz_1e21_V_per_m2": 5.29, "asymmetry": 0.71, "isotope": "17O", "quadrupole_coupling_size_MHz": 3.28, "highest_NQR_line_MHz": 0.909}, "O2": {"Vzz_1e21_V_per_m2": -3.16, "asymmetry": 0.59, "isotope": "17O", "quadrupole_coupling_size_MHz": 1.95, "highest_NQR_line_MHz": 0.553}, "O3": {"Vzz_1e21_V_per_m2": 9.92, "asymmetry": 0.7, "isotope": "17O", "quadrupole_coupling_size_MHz": 6.14, "highest_NQR_line_MHz": 1.71}, "O4": {"Vzz_1e21_V_per_m2": 7.97, "asymmetry": 0.85, "isotope": "17O", "quadrupole_coupling_size_MHz": 4.93, "highest_NQR_line_MHz": 1.34}}}, "structure": {"cell": {"a": 7.456, "b": 8.382, "c": 5.747}, "sites": [["Bi", "4g", 0.1598, 0.3296, 0], ["Al", "4e", 0, 0, 0.2556], ["Ge", "4h", 0.121, 0.6425, 0.5], ["O", "4f", 0, 0.5, 0.2965], ["O", "4g", 0.1542, 0.0502, 0], ["O", "4h", 0.1527, 0.0744, 0.5], ["O", "8i", 0.1123, 0.7922, 0.2651]], "relaxed_in": "r²SCAN", "starting_structure": "a guess, made by putting other elements into another crystal's structure, and relaxing or resizing it with learned potentials"}, "ground_state": {"method": "r²SCAN", "program": "dft", "energy_above_hull_meV_per_atom": 13, "magnetic_order": "none"}, "notes_on_the_results": {"notes": ["By Löwdin's projections, Bi's p orbital along the axis of Vzz holds 0.47 electrons, and the two across it 0.52 each on average. These counts move charge from anions to cations, so they compare only between sites with like neighbours, and to about 0.03 electron. In our tests an imbalance of under 0.2 electron followed the gradient poorly.", "Where the asymmetry is near 1, Vzz's sign and axis say little.", "The remaining notes are on the crystal's structure and ground state.", "Without spin–orbit coupling, a wide gap in r²SCAN of an oxide of Bi is typically within about 10% of the measured edge of absorption."]}, "run_times": {"this_property": ["r²SCAN single point with electric field gradients (32 atoms, 120 k-points, 800 eV cutoff): 40 s on 16 vCPUs (AMD EPYC).", "r²SCAN single point (32 atoms, 120 k-points): 16 s on 16 vCPUs (AMD EPYC).", "Together these used 15 vCPU-minutes."]}}